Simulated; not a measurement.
{"formula": "MgO", "space_group": "Fm-3m", "property": "a dopant's or impurity's charge states, levels and formation energy", "of": {"defect": "Na on Mg's site"}, "series": ["Guests on Mg's site in MgO (Fm-3m)", "Na on Mg's site in different crystals"], "results": {"r²SCAN": {"method": {"name": "r²SCAN supercell at one k-point, searched from several starting structures in PBEsol, corrected for its size, and set against HSE06's band edges, with the energies of the states that are stable or nearly so from a larger supercell of 160 atoms", "program": "VASP 6.6.1 for the supercells and the alignment of the band edges, and our DFT code for the host's permittivities, gap in HSE06 and competing phases, with our own scripts for the search, the relaxations and the size correction", "known_error": "As it's run here, 23 levels of single acceptors were 0.20 eV from measured ones on average, or 48% of their mean depth, and mostly too deep. It gave no value for 1 more, which may be the harder ones. The tests of the method as it's run here weren't blind: the calculation, and our rules for which values count, were refined after results on those cases had been seen, though nothing was fitted to them. With earlier builds and no larger supercell, a blind test missed our pass mark on 15 acceptors, whose depths were 0.20 eV from measured ones on average (75% of the mean depth), and mostly too large. Localised holes have come out as much as 0.8 eV too deep, which for Zn in Ga₂O₃ was 108% of the measured depth. Formation energies were checked only for 8 interstitial 3d metals in Si, and were 0.43 eV (16%) from measured ones on average, and mostly too low.", "formation_energies": "They are VASP's, all raised by 0.01 eV, which is our DFT code's difference from it on single points at a charge of −1, each with its own elements. That is because VASP's PAW files here are lighter."}, "values": {"host_band_gap_in_HSE06_eV": 6.54, "stable_charges": [0, -1], "further_charges_may_be_stable": true, "transition_levels": [{"charges": "0/-1", "rests_on": "the carrier's orbital in the distorted cell without it, which avoids self-interaction", "above_valence_band_eV": 1.17, "below_conduction_band_eV": 5.37, "kind": "hole localised at the defect"}], "formation_energy_with_fermi_level_at_valence_band_top_eV": {"0": 1.44, "-1": 2.6}, "formation_energy_with_fermi_level_in_mid_gap_eV": -0.67, "growth_for_these_energies": {"favours_the_defect": "most", "chemical_potentials_from_elements_at_0_K_eV": {"Na": -1.48, "Mg": -4.85}, "in_equilibrium_with": ["O₂ gas at 1000 K and 1 bar", "solid Na₂O from the Materials Project"]}, "unpaired_electrons": {"0": 1, "-1": 0}, "capture_of_a_carrier": {"charge_before": 0, "captures": "electron", "zero_phonon_line_eV": 5.37, "relaxation_energy_eV": 1.11, "mean_phonon_energy_meV": 68, "huang_rhys_factor": 16.3, "classical_barrier_to_nonradiative_capture_eV": 4.08, "emission_peak_if_radiative_eV": 4.26, "emission_width_at_300_K_eV": 0.7}}, "bader_charges": {"method": "Bader's partition of r²SCAN's density in our DFT code, on VASP's structures and spins, in units of e. They are usually much smaller than formal charges.", "by_the_cell's_charge": {"−1": {"guest": 0.83, "atom_that_it_replaces": 1.74, "nearest_neighbours": [{"element": "O", "count": 6, "mean_charge": -1.73, "in_the_perfect_crystal": -1.74}]}}}, "second_code": {"method": "Our DFT code repeated the stable states in r²SCAN as single points on VASP's structures and spins, with its own PAW files and its own energies of the elements. It then searched each for a lower electronic state, with the spin free and the atoms held. The structures, the band edges, any change in a larger supercell and any hydrogen-like estimate are taken from the first calculation, so those aren't checked. For a localised carrier only the closed shell at its structure was repeated, since its energy is taken from that.", "levels_above_valence_band": {"(0/−1)": {"VASP_eV": 1.17, "dft_eV": 1.15, "difference_as_percent_of_the_gap": -0.2}}, "formation_energy_from_the_elements_in_mid_gap": {"VASP_eV": 2.68, "dft_eV": 2.7, "difference_as_percent": 0.6}, "search_by_charge": {"−1": "It found no state more than 0.05 eV lower."}}}, "HSE06": {"method": {"name": "HSE06 supercell at one k-point, with the atoms relaxed from where r²SCAN left them after a search in PBEsol, and corrected for its size, with r²SCAN's changes of energy in a larger supercell of 160 atoms", "program": "Our DFT code, after the semilocal runs in VASP 6.6.1, with our own scripts for the search, the relaxations and the size correction", "known_error": "As it's run here, 22 levels of single acceptors were 0.12 eV from measured ones on average, or 29% of their mean depth. It gave no value for 2 more, which may be the harder ones. The tests of the method as it's run here weren't blind: the calculation, and our rules for which values count, were refined after results on those cases had been seen, though nothing was fitted to them. It usually binds a localised hole less deeply than the study in r²SCAN does."}, "values": {"host_band_gap_eV": 6.54, "stable_charges": [0, -1], "further_charges_may_be_stable": true, "transition_levels": [{"charges": "0/-1", "above_valence_band_eV": 0.31, "below_conduction_band_eV": 6.23}], "capture_of_a_carrier": {"charge_before": 0, "captures": "electron", "zero_phonon_line_eV": 6.23, "relaxation_energy_eV": 0.94, "mean_phonon_energy_meV": 67, "huang_rhys_factor": 14.0, "classical_barrier_to_nonradiative_capture_eV": 7.39, "emission_peak_if_radiative_eV": 5.29, "emission_width_at_300_K_eV": 0.64}}}, "DD-RSH-CAM": {"method": {"name": "DD-RSH-CAM supercell at one k-point, with the atoms relaxed from where r²SCAN left them after a search in PBEsol, and from its own state with a further hole, and corrected for its size, with r²SCAN's changes of energy in a larger supercell of 160 atoms", "program": "Our DFT code, after the semilocal runs in VASP 6.6.1, with our own scripts for the search, the relaxations and the size correction", "known_error": "As it's run here, 20 levels of single acceptors were 0.53 eV from measured ones on average, or 122% of their mean depth, and mostly too deep. We count that as a miss. It gave no value for 4 more, which may be the harder ones. The tests of the method as it's run here weren't blind: the calculation, and our rules for which values count, were refined after results on those cases had been seen, though nothing was fitted to them. Localised holes have come out over 1 eV too deep, which for Li in MgO is over 150% of the measured depth."}, "values": {"host_band_gap_eV": 8.53, "stable_charges": [1, 0, -1], "further_charges_may_be_stable": true, "transition_levels": [{"charges": "+1/0", "above_valence_band_eV": 1.32, "below_conduction_band_eV": 7.2}, {"charges": "0/-1", "above_valence_band_eV": 1.77, "below_conduction_band_eV": 6.76}], "capture_of_a_carrier": {"charge_before": 0, "captures": "electron", "zero_phonon_line_eV": 6.76, "relaxation_energy_eV": 1.55, "mean_phonon_energy_meV": 66, "huang_rhys_factor": 23.4, "classical_barrier_to_nonradiative_capture_eV": 4.4, "emission_peak_if_radiative_eV": 5.21, "emission_width_at_300_K_eV": 0.81}}}}, "agreement": "The functionals r²SCAN, HSE06 and DD-RSH-CAM agree that this defect can turn negative (an acceptor level), but not on whether it can also turn positive (a donor level): in r²SCAN and HSE06 it is stable at a charge of 0 and −1; in DD-RSH-CAM at +1, 0 and −1. A level counts here however deep it is, and needn't dope the crystal. Further charges may be stable in each. The one level that can be compared is (0/−1): r²SCAN, HSE06 and DD-RSH-CAM put it 18%, 5% and 21% of the way up their gaps, and differ by 16% of the gap. These results aren't independent: the hybrids start from r²SCAN's structures and spins, from each other's, or from their own with a further hole, and try no other charge, and r²SCAN takes HSE06's band edges. At a charge of +1 their spins differ, with a net moment of 0 μB in r²SCAN, 0 μB in HSE06 and 2 μB in DD-RSH-CAM.", "formation_energy_from_the_elements_in_mid_gap": {"about": "The guest comes from its element at 0 K, and any atom that it replaces returns to its own, so no compound limits their chemical potentials. The Fermi level is in the middle of HSE06's gap, and each method has its own lowest charge there. The elements have r²SCAN's structures and magnetic orders in each method, but for weak moments and moves worth under 0.05 eV, and any change that r²SCAN found in a larger supercell is added in each, unless the notes on HSE06 say otherwise. Unless it's noted otherwise, the r²SCAN and rev-vdW-DF2 values are VASP's, shifted by our DFT code's difference from it on single points in r²SCAN. The HSE06 value comes from the same code and supercells as its levels, with no dispersion forces. The rev-vdW-DF2 value comes from single points in VASP on r²SCAN's structures and spins, at each charge within 0.5 eV of the lowest in r²SCAN. HSE06's and rev-vdW-DF2's formation energies haven't been checked against measurements.", "r²SCAN": {"program": "VASP, shifted towards our DFT code", "charge": -1, "energy_eV": 2.7}, "HSE06": {"program": "our DFT code", "charge": -1, "energy_eV": 2.7, "by_charge_with_fermi_level_at_valence_band_top_eV": {"0": 5.66, "−1": 5.96}}, "rev-vdW-DF2": {"program": "VASP, shifted towards our DFT code", "charge": -1, "energy_eV": 2.75}, "agreement": {"on_the_sign": "they agree", "spread_eV": 0.05, "spread_as_percent_of_the_mean_size": 2}}, "explaining_quantities": {"about": "These are for the first supercell, and the charges that came out stable, except those whose energy is only an estimate. Each functional relaxes from the last one's structure, and stops once it's predicted to gain under 8 meV more (16 in r²SCAN, after its first step), so distances may be a few hundredths of an Å off its own minimum, or still the last one's. One k-point can split bonds that should be equal, by as much as 6% for a soft centre in a narrow gap, and so a splitting of that size doesn't show a real distortion. A guest's move off its site may be false too. Orbitals are Kohn–Sham ones at the supercell's one k-point, which misses the band edges, and count from that functional's own valence-band top with no correction for the cell's charge, so they aren't transition levels. The nearest atoms needn't all be bonded.", "host_band_edges_on_r²SCAN's_structure_with_the_mean_potentials_aligned": {"r²SCAN": {"valence_band_top_eV": 0.0, "conduction_band_bottom_eV": 5.66}, "HSE06": {"valence_band_top_eV": -0.84, "conduction_band_bottom_eV": 5.7}}, "host_static_permittivity_in_r²SCAN_principal_values": [9.8, 9.8, 9.8], "r²SCAN": {"moments_and_shares": "within VASP's atomic spheres", "nearest_atoms_of_the_replaced_atom_Å": {"O": [2.1, 2.1, 2.1, 2.1, 2.1, 2.1]}, "by_charge": {"0": {"nearest_atoms_Å": {"O": [2.17, 2.2, 2.2, 2.21, 2.21, 2.21]}, "guest_off_its_site_Å": 0.04, "largest_move_of_a_host_atom_Å": 0.12, "percent_of_the_trapped_carrier_on_the_guest": 1}, "-1": {"no_atom_moved_in_this_functional": true, "nearest_atoms_Å": {"O": [2.21, 2.21, 2.21, 2.21, 2.21, 2.21]}, "guest_off_its_site_Å": 0.0, "largest_move_of_a_host_atom_Å": 0.11, "the_cell's_moment_μB": 0, "highest_filled_orbital": {"eV": 0.02, "percent_on_the_guest": 0}, "lowest_empty_orbital": {"eV": 6.47, "percent_on_the_guest": 1}}}}, "HSE06": {"moments_and_shares": "Hirshfeld's and Voronoi's, in our DFT code", "nearest_atoms_of_the_replaced_atom_Å": {"O": [2.1, 2.1, 2.1, 2.1, 2.1, 2.1]}, "by_charge": {"0": {"nearest_atoms_Å": {"O": [2.17, 2.2, 2.21, 2.21, 2.21, 2.22]}, "guest_off_its_site_Å": 0.05, "largest_move_of_a_host_atom_Å": 0.12, "the_cell's_moment_μB": 1, "moment_on_the_guest_μB": 0.01, "highest_filled_orbital": {"eV": -0.09, "percent_on_the_guest": 0}, "lowest_empty_orbital": {"eV": 0.63, "percent_on_the_guest": 2}}, "-1": {"nearest_atoms_Å": {"O": [2.22, 2.22, 2.22, 2.22, 2.22, 2.22]}, "guest_off_its_site_Å": 0.0, "largest_move_of_a_host_atom_Å": 0.12, "the_cell's_moment_μB": 0, "highest_filled_orbital": {"eV": 0.0, "percent_on_the_guest": 0}, "lowest_empty_orbital": {"eV": 7.38, "percent_on_the_guest": 1}}}}, "DD-RSH-CAM": {"moments_and_shares": "Hirshfeld's and Voronoi's, in our DFT code", "nearest_atoms_of_the_replaced_atom_Å": {"O": [2.1, 2.1, 2.1, 2.1, 2.1, 2.1]}, "by_charge": {"+1": {"nearest_atoms_Å": {"O": [2.14, 2.15, 2.2, 2.2, 2.21, 2.21]}, "guest_off_its_site_Å": 0.01, "largest_move_of_a_host_atom_Å": 0.16, "the_cell's_moment_μB": 2, "moment_on_the_guest_μB": 0.04, "highest_filled_orbital": {"eV": -0.2, "percent_on_the_guest": 0}, "lowest_empty_orbital": {"eV": 3.75, "percent_on_the_guest": 4}}, "0": {"nearest_atoms_Å": {"O": [2.14, 2.21, 2.21, 2.22, 2.22, 2.22]}, "guest_off_its_site_Å": 0.08, "largest_move_of_a_host_atom_Å": 0.16, "the_cell's_moment_μB": 1, "moment_on_the_guest_μB": 0.02, "highest_filled_orbital": {"eV": -0.12, "percent_on_the_guest": 0}, "lowest_empty_orbital": {"eV": 3.92, "percent_on_the_guest": 4}}, "-1": {"nearest_atoms_Å": {"O": [2.22, 2.22, 2.22, 2.22, 2.23, 2.23]}, "guest_off_its_site_Å": 0.0, "largest_move_of_a_host_atom_Å": 0.12, "the_cell's_moment_μB": 0, "highest_filled_orbital": {"eV": -0.03, "percent_on_the_guest": 0}, "lowest_empty_orbital": {"eV": 9.41, "percent_on_the_guest": 1}}}}}, "structure": {"host": {"relaxed_in": "r²SCAN", "relaxed_by": "our DFT code", "cell": {"a": 4.204}, "sites": [["Mg", "4a", 0, 0, 0], ["O", "4b", 0.5, 0.5, 0.5]], "starting_structure": "a measured one from the Crystallography Open Database"}, "defect_in_r²SCAN": {"supercell_vectors_Å": [[-6.306, 4.204, 6.306], [-6.306, -6.306, 4.204], [6.306, 4.204, 6.306]], "the_16_nearest_atoms_from_the_guest_by_charge_Å": {"0": [["O", 0.0, 0.0, -2.17], ["O", 0.0, -2.2, 0.06], ["O", 0.0, 0.0, 2.2], ["O", -2.21, 0.0, 0.06], ["O", 2.21, 0.0, 0.06], ["O", 0.0, 2.21, 0.07], ["Mg", 0.0, 2.09, -2.04], ["Mg", 0.0, -2.08, -2.05], ["Mg", -2.09, 0.0, -2.05], ["Mg", 2.09, 0.0, -2.05], ["Mg", 2.09, -2.09, 0.04], ["Mg", -2.09, -2.09, 0.04], ["Mg", 2.09, 2.1, 0.04], ["Mg", -2.09, 2.1, 0.04], ["Mg", 0.0, -2.17, 2.12], ["Mg", 2.18, 0.0, 2.12]], "-1": [["O", 0.0, 2.21, 0.0], ["O", 2.21, 0.0, 0.0], ["O", 0.0, -2.21, 0.0], ["O", 0.0, 0.0, 2.21], ["O", -2.21, 0.0, 0.0], ["O", 0.0, 0.0, -2.21], ["Mg", 0.0, -2.08, -2.08], ["Mg", 0.0, 2.08, -2.08], ["Mg", -2.08, 0.0, -2.08], ["Mg", 0.0, 2.08, 2.08], ["Mg", 2.09, 0.0, -2.08], ["Mg", 2.09, -2.08, 0.0], ["Mg", 0.0, -2.08, 2.08], ["Mg", -2.08, -2.08, 0.0], ["Mg", 2.09, 2.08, 0.0], ["Mg", -2.09, 2.08, 0.0]]}}}, "notes": {"on all the methods": ["Charges from +1 to −1 were calculated, in a supercell of 78 atoms whose images lie 9.9 Å apart. There, at one mean-value k-point, away from Γ, VASP relaxed 13 defect structures with PBEsol, and then, with r²SCAN, the best at each charge that the defect held. A relaxation stops, often at its first step in the second functional, once it is predicted to gain under 4 meV more in the first or 8 meV in the second (16 after its first step), and that gain is counted. One that runs out of steps may have up to 50 meV left. The size correction (after Kumagai and Oba) uses a static permittivity of 9.8. Of the structures in PBEsol, 4 began from random distortions, at a charge of −1. Where PBEsol left other forms near the best there, the lowest few were relaxed in r²SCAN too. That stage found no clearly lower state that is counted.", "Only the nearest neighbours are listed, so longer bonds may be left out.", "Every value leaves out spin–orbit coupling, which in r²SCAN hardly changes the host's gap.", "The host was relaxed with its symmetry kept. On a coarser k-mesh that both codes took, VASP's gap with the supercell's PAW files differs from our DFT code's in HSE06 by −0.033 eV (−0.5%), and in DD-RSH-CAM by −0.105 eV (−1.2%). The conduction-band bottom is set by our DFT code's gap, so depths below it from VASP's cells would change by as much against VASP's own.", "DD-RSH-CAM's share of exact exchange comes from the electronic permittivity in r²SCAN, and wasn't made self-consistent. Fitted to the screening in the random-phase approximation on r²SCAN's bands, its inverse range is 1.47 Å⁻¹.", "The search can still miss a lower structure. In 91 settled defects of a random sample, twelve further random starting structures at each charge that they held lowered the least energy at some Fermi level by over 0.1 eV in 11, in r²SCAN's first supercell. The median of those falls was 0.4 eV (17% of the gap), and the largest 1.9 eV. Counting unstable charges too, 27 of 424 states fell by over 0.1 eV. This record's values include no such further random structures.", "To scale any error here, 0.1 eV is 1.5% of this crystal's gap in HSE06. The tests and other runs of ours that the methods' notes cite mostly used earlier builds of the programs."], "on r²SCAN": ["Aligned by the mean electrostatic potential, HSE06's valence-band top lies 0.84 eV below r²SCAN's, and its conduction-band bottom 0.04 eV above r²SCAN's, whose gap is 5.66 eV with the supercell's settings. Unless it is said below, a deep level stays put while those edges move, so its depth changes by that edge's shift.", "With r²SCAN, VASP also relaxed the states that are stable or nearly so in a larger supercell, of 160 atoms whose images lie 12.6 Å apart, and corrected them likewise. That changed their energies by +0.02 eV at 0 with the hole trapped and −0.01 eV at −1. The results include those changes, while the structures and the relaxation that follows a capture are the first cell's. Any other charge takes the change of the nearest one that was repeated without a trapped carrier. Counting from the valence-band top, the first cell alone gave (0/−1) at 1.20 eV.", "At the level (0/−1) the hole is localised on a single O (one with 5 Mg and 1 Na neighbours). Its energy is taken from the orbital that it empties, in the distorted cell with that orbital filled, since r²SCAN would spread it out, and moves with the valence-band top from r²SCAN to HSE06. It isn't known whether the defect can turn positive, since no starting structure put a second hole into the first one's distortion.", "At a charge of −1, it has 6 O at 2.21 Å, where Mg had 6 O at 2.10 Å. At a charge of 0 the defect has the localised hole. 72% of its orbital is on one O. The O's 5 bonds to Mg, of 2.01 to 2.09 Å, lengthen by between 0.08 and 0.15 Å, and its bond to Na, of 2.21 Å, hardly changes.", "At a charge of 0 the defect can capture an electron from the conduction-band bottom, which frees 5.37 eV. The atoms then move, by 1.2 amu^½ Å in mass-weighted distance, and give 1.11 eV to phonons, so the emission peaks at 4.26 eV. Of that relaxation, 0.46 eV is the correction for the cell's size, mostly for the ions' polarisation beyond it. The motion and its forces are only those within the cell. By the forces that set off that motion, the phonons' mean energy is 68 meV, and so the Huang–Rhys factor is 16. That makes the band 0.65 eV wide at half its height in the cold, and 0.70 eV at 300 K. The two states' parabolas cross 4.1 eV up, which is the classical barrier to capture without light. Any error in HSE06's gap passes into these energies. Stiff modes rule the phonons' mean energy, so the Huang–Rhys factor is a lower bound. In our tests of an earlier version of this method in GaN, emission peaks were 0.15 to 0.9 eV too low, or 4 to 26% of its gap.", "By this method a hole also traps itself in the perfect crystal, by 0.33 eV, so no more than the rest of its depth binds it to the defect.", "With the Fermi level at the valence-band top, the formation energy is 3.43 eV at a charge of +1. By these runs that charge is never stable, and in a larger cell the defect may not keep it.", "O₂ is taken as no richer than at 1000 K and 1 bar, and all else is at 0 K. With the Fermi level less than 3.94 eV below the conduction-band bottom its energy is below zero, so it would form until it had pushed the Fermi level back.", "HSE06 often makes so wide a gap too narrow, by a few tenths of an eV or, in the widest, by over 2 eV, so levels may lie further from one edge or both than is given, and one just inside the true gap may be missed. The edges' error also passes into the formation energies of charged states, and of those with a shallow or localised carrier.", "The chemical potentials rest on energies at 0 K in r²SCAN, by our DFT code, of the elements, the host and any competing phases, each relaxed within its symmetry and searched for lower magnetic states in small cells. Those phases were picked from lists of known and predicted crystals by earlier calculations and learned potentials' estimates, so one may have been missed. Unmeasured cells that seem to be only the host with a little of the guest weren't counted."], "on HSE06": ["Our DFT code then relaxed the perfect cell and three of the defect's structures in HSE06, on the same lattice. The perfect cell's atoms hardly moved. The valence-band top is the perfect cell's highest level, moved by HSE06's step from its k-point to the true top, and the gap of 6.5 eV is HSE06's by our DFT code.", "At each structure's end our DFT code searched for a lower electronic state, with the net spin free. The atoms were held in that search, so it can miss a state that is lower only once they have moved. For the states that count it found none more than 0.03 eV lower.", "With r²SCAN, VASP also relaxed the states that are stable or nearly so in a larger supercell, of 160 atoms whose images lie 12.6 Å apart, and corrected them likewise. That changed their energies by +0.02 eV at 0 and −0.01 eV at −1. HSE06 wasn't run in that cell, and its energies at those charges are given the same changes. Any other charge takes the change of the nearest one that was repeated without a trapped carrier. Where its own hole is spread and not trapped, that state takes the change of the one without it.", "As the Fermi level rises through the gap, the defect's charge goes from 0 to −1. (0/−1) lies 0.31 eV above the valence-band top and 6.23 eV below the conduction-band bottom. No positive state was found to be stable in the gap (but no starting structure put a second hole into the first one's distortion).", "Counting from the valence-band top, the study from r²SCAN's energies, in the same gap, has (0/−1) at 1.17 eV. That study's energy at a charge of 0 isn't plain r²SCAN's, whose self-interaction tends to spread a carrier. The trapped hole's energy is taken from its orbital, as calculated in the same structure without that carrier.", "At a charge of −1, it has 6 O at 2.22 Å, where Mg had 6 O at 2.10 Å. At a charge of 0, with one unpaired electron and 56% of the atoms' spin on one O, it has 6 O at 2.17 to 2.22 Å, where Mg had 6 O at 2.10 Å.", "The defect's own relaxation in HSE06 gained 0.05 eV at +1, 0.01 eV at 0 and 0.00 eV at −1. With self-interaction taken out, the study in r²SCAN traps a hole 1.17 eV from the valence-band top, at a charge of 0. Methods can differ by half an eV or more on such a carrier, even on one structure.", "At a charge of 0 the defect can capture an electron from the conduction-band bottom, which frees 6.23 eV. The atoms then move, by 1.1 amu^½ Å in mass-weighted distance, and give 0.94 eV to phonons, so the emission peaks at 5.29 eV. Of that relaxation, 0.44 eV is the correction for the cell's size, mostly for the ions' polarisation beyond it. The motion and its forces are only those within the cell. By the forces that set off that motion, the phonons' mean energy is 67 meV, and so the Huang–Rhys factor is 14. That makes the band 0.59 eV wide at half its height in the cold, and 0.64 eV at 300 K. The two states' parabolas cross 7.4 eV up, which is the classical barrier to capture without light. Any error in HSE06's gap passes into these energies. Stiff modes rule the phonons' mean energy, so the Huang–Rhys factor is a lower bound. This hybrid's light, as it's calculated here, wasn't checked against measurement.", "HSE06 often makes so wide a gap too narrow, by a few tenths of an eV or, in the widest, by over 2 eV, so levels may lie further from one edge or both than is given, and one just inside the true gap may be missed.", "The search can miss holes that are trapped on separate anions, and the hybrid was given a further start for them only where its notes say so, on one choice of atoms. So a state with several holes may lie lower than any here, by some tenths of an eV or more, which would move or add levels on the valence band's side."], "on DD-RSH-CAM": ["Our DFT code then relaxed the perfect cell and four of the defect's structures in DD-RSH-CAM, on the same lattice. The perfect cell's atoms hardly moved. The valence-band top is the perfect cell's highest level, moved by DD-RSH-CAM's step from its k-point to the true top, and the gap of 8.5 eV is DD-RSH-CAM's by our DFT code. DD-RSH-CAM's share of exact exchange falls from 100% at short range to 33% at long range, which is the inverse of the crystal's electronic permittivity, and is half way between at 0.3 Å.", "At each structure's end our DFT code searched for a lower electronic state, with the net spin free. The atoms were held in that search, so it can miss a state that is lower only once they have moved. For the states that count it found none more than 0.03 eV lower.", "At a charge of +1 the defect was also relaxed from this hybrid's state at a charge of 0, with a further hole put on another O nearby, which gave the state that counts, whose gain on relaxing is from there. It takes the larger supercell's change at 0, whatever is said of its own charge.", "With r²SCAN, VASP also relaxed the states that are stable or nearly so in a larger supercell, of 160 atoms whose images lie 12.6 Å apart, and corrected them likewise. That changed their energies by +0.02 eV at 0 and −0.01 eV at −1. DD-RSH-CAM wasn't run in that cell, and its energies at those charges are given the same changes. Any other charge takes the change of the nearest one that was repeated without a trapped carrier. Where its own hole is spread and not trapped, that state takes the change of the one without it.", "As the Fermi level rises through the gap, the defect's charge goes from +1 to 0, then −1. (+1/0) lies 1.32 eV above the valence-band top and 7.20 eV below the conduction-band bottom. (0/−1) lies 1.77 eV above the valence-band top and 6.76 eV below the conduction-band bottom.", "Counting from the valence-band top, the study from r²SCAN's energies, in HSE06's gap of 6.5 eV, has (0/−1) at 1.17 eV. That puts (0/−1) 5.37 eV below HSE06's conduction-band bottom. That study's energy at a charge of 0 isn't plain r²SCAN's, whose self-interaction tends to spread a carrier. The trapped hole's energy is taken from its orbital, as calculated in the same structure without that carrier.", "At a charge of −1, it has 6 O at 2.22 Å, where Mg had 6 O at 2.10 Å. At a charge of 0, with one unpaired electron and 82% of the atoms' spin on one O, it has 6 O at 2.14 to 2.22 Å, where Mg had 6 O at 2.10 Å. At a charge of +1, with two unpaired electrons and 82% of the atoms' spin on two O, it has 6 O at 2.14 to 2.21 Å, where Mg had 6 O at 2.10 Å.", "The defect's own relaxation in DD-RSH-CAM gained 0.60 eV at +1, 0.05 eV at 0 and 0.01 eV at −1. With self-interaction taken out, the study in r²SCAN traps a hole 1.17 eV from the valence-band top, at a charge of 0. Methods can differ by half an eV or more on such a carrier, even on one structure.", "At a charge of 0 the defect can capture an electron from the conduction-band bottom, which frees 6.76 eV. The atoms then move, by 1.6 amu^½ Å in mass-weighted distance, and give 1.55 eV to phonons, so the emission peaks at 5.21 eV. Of that relaxation, 0.49 eV is the correction for the cell's size, mostly for the ions' polarisation beyond it. The motion and its forces are only those within the cell. By the forces that set off that motion, the phonons' mean energy is 66 meV, and so the Huang–Rhys factor is 23. That makes the band 0.75 eV wide at half its height in the cold, and 0.81 eV at 300 K. The two states' parabolas cross 4.4 eV up, which is the classical barrier to capture without light. Any error in DD-RSH-CAM's gap passes into these energies. Stiff modes rule the phonons' mean energy, so the Huang–Rhys factor is a lower bound. This hybrid's light, as it's calculated here, wasn't checked against measurement.", "In the study in r²SCAN, the last hole at a charge of +1 is bound hardly more deeply, if at all, than one that traps itself in the perfect crystal, which gains 0.33 eV with its self-interaction avoided. So it may belong or pass to the host, and that charge may not be stable. In our tests on oxides of Zn, Cd or main-group metals, DD-RSH-CAM's gap was usually wider than the measured one, in nine of them by 0.7 eV on average. So this gap may be too wide, and levels may lie nearer one edge or both than is given.", "The search can miss holes that are trapped on separate anions, and the hybrid was given a further start for them only where its notes say so, on one choice of atoms. So a state with several holes may lie lower than any here, by some tenths of an eV or more, which would move or add levels on the valence band's side.", "A further hole began with its spin parallel to the others. "]}, "run_times": ["HSE06 single point, with a search for lower states, in our DFT code (78 atoms): 170 s on 8 vCPUs (AMD EPYC).", "HSE06 relaxation, with a search for lower states, in our DFT code (78 atoms): 87 s on 8 vCPUs (AMD EPYC).", "HSE06 band edges of the host in our DFT code (2 atoms): 5 s on 16 vCPUs (AMD EPYC).", "HSE06 relaxation, with a search for lower states, in our DFT code, 3 runs (78 atoms): 13 to 27 s each on one H200.", "DD-RSH-CAM single point, with a search for lower states, in our DFT code (78 atoms): 275 s on 8 vCPUs (AMD EPYC).", "DD-RSH-CAM relaxation, with a search for lower states, in our DFT code, 2 runs (78 atoms): 150 to 2,412 s each on 8 vCPUs (AMD EPYC).", "DD-RSH-CAM band edges of the host in our DFT code (2 atoms): 6 s on 16 vCPUs (AMD EPYC).", "DD-RSH-CAM relaxation, with a search for lower states, in our DFT code, 3 runs (78 atoms): 20 to 41 s each on one H200.", "HSE06 single point, with a search for lower states, in our DFT code (78 atoms): 9 s on one H200.", "DD-RSH-CAM single point, with a search for lower states, in our DFT code (78 atoms): 10 s on one H200.", "HSE06 single point of a reference in our DFT code, 2 runs (1 to 2 atoms): 18 to 24 s each on 8 vCPUs (AMD EPYC).", "r²SCAN single point, with a search for lower states, in our DFT code, 3 runs (78 atoms): 38 to 42 s each on 8 vCPUs (AMD EPYC).", "r²SCAN single point of a reference in our DFT code, 2 runs (1 to 2 atoms): 4 s each on 8 vCPUs (AMD EPYC)."]}